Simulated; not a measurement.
{"formula": "SiSe2", "space_group": "I4/mcm", "property": "point defect", "of": {"defect": "Si on Se's site"}, "method": {"name": "DD-RSH-CAM supercell at one k-point, with the atoms held where r²SCAN+rVV10 left them after a search in PBEsol, and corrected for its size", "program": "VASP 6.6.1, with our DFT code for the band gap and the permittivities, and pydefect 0.10.1 for the correction"}, "notes": ["Charges from 0 to −2 were calculated, in a supercell of 48 atoms whose images lie 11.8 Å apart. There, at one mean-value k-point, away from Γ, VASP relaxed nine defect structures with PBEsol, and then, with r²SCAN+rVV10, the best at each charge that the defect held. A relaxation stops, often at its first step in the second functional, once it is predicted to gain under 4 meV more in the first or 8 meV in the second, and that gain is counted. One that runs out of steps may have up to 50 meV left. The size correction (after Kumagai and Oba) uses a static permittivity of 4.2 to 9.0 by axis.", "Only the nearest neighbours are listed, so longer bonds may be left out.", "The remaining notes are on the crystal's structure and ground state.", "The gap in r²SCAN+rVV10 is typically 20 to 30% too narrow, by our tests."], "caution": "The crystal's structure or ground state is in some doubt; see the notes after the results.", "values": {"host_band_gap_eV": 3.28, "stable_charges": [0, -1], "further_charges_may_be_stable": true, "transition_levels": [{"charges": "0/-1", "above_valence_band_eV": 2.21, "below_conduction_band_eV": 1.07}]}, "structure": {"cell": {"a": 7.822, "c": 5.91}, "sites": [["Si", "4b", 0, 0.5, 0.25], ["Se", "8h", 0.1573, 0.6573, 0]], "relaxed_in": "r²SCAN+rVV10", "starting_structure": "a calculated one from the Materials Project"}, "ground_state": {"method": "r²SCAN+rVV10", "program": "our DFT code", "energy_above_hull_meV_per_atom": 30, "magnetic_order": "none"}, "notes_on_the_results": {"notes": ["VASP then ran DD-RSH-CAM on three of the defect's structures and on the perfect cell, with the atoms held. Those are the states that were stable in r²SCAN or might become so, and the hybrid hasn't tested any other charge. The valence-band top is the perfect cell's highest level, moved by r²SCAN's step from its k-point to the true top, and the gap of 3.3 eV is DD-RSH-CAM's by our DFT code. DD-RSH-CAM's share of exact exchange falls from 100% at short range to 22% at long range, which is the inverse of the crystal's electronic permittivity, and is half way between at 0.4 Å.", "As the Fermi level rises through the gap, the defect's charge goes from 0 to −1. (0/−1) lies 2.21 eV above the valence-band top and 1.07 eV below the conduction-band bottom. No positive state was found to be stable in the gap.", "Counting from the valence-band top, the study from r²SCAN+rVV10's energies, in HSE06's gap of 2.5 eV, has (0/−1) at 1.58 eV. That puts (0/−1) 0.92 eV below HSE06's conduction-band bottom.", "At a charge of −1, with one unpaired electron and 65% of the atoms' spin on one Si, it has 2 Si at 2.32 Å, where Se had 2 Si at 2.28 Å. At a charge of 0, it has 2 Si at 2.38 Å, where Se had 2 Si at 2.28 Å.", "No run was made at a positive charge, since the search stops where PBEsol shows no level of the defect's own for more holes, so such a state isn't ruled out.", "The remaining notes are on the crystal's structure and ground state.", "The crystal lies 30 meV per atom above another structure of this formula, one built by analogy with a form of SiS₂, in space group P2_1/c, whose strongest bonds, judged by their lengths, form layers."], "on_the_method": {"known_error": "This sort of defect wasn't checked systematically, but donors' levels deeper than 0.1 eV were 0.4 eV from measured ones on average, and anion vacancies' 0.2 eV."}}, "run_times": {"this_property": ["Our DFT code, r²SCAN DFPT permittivity and Born charges with their ground state (6 atoms, 96 k-points, further k-points of its own for the field's response): 28 s on 4 vCPUs (AMD EPYC).", "Our DFT code, RPA@r²SCAN dielectric matrix at one q-point with its ground state (6 atoms, 3 k-points, 754 empty bands, 150 eV screening cutoff): 6 s on 16 vCPUs (AMD EPYC).", "Our DFT code, DD-RSH-CAM single point (6 atoms, 45 k-points): 10 s on 16 vCPUs (AMD EPYC).", "Our DFT code, DD-RSH-CAM's screened stand-in single point with band energies (6 atoms, 45 k-points, bands at 3 k-points): 21 s on 16 vCPUs (AMD EPYC).", "Our DFT code, r²SCAN single point, 2 runs (6 atoms): 5 s (45 k-points) and 7 s (256 k-points) on 4 vCPUs (AMD EPYC).", "Our DFT code, r²SCAN single point with band energies, 3 runs (6 atoms, 45 k-points): from 5 s (bands at 25 k-points) to 10 s (bands at 60 k-points) on 4 vCPUs (AMD EPYC), summing to 22 s.", "Our DFT code, HSE06 single point with band energies (6 atoms, 45 k-points, bands at 3 k-points): 19 s on 16 vCPUs (Intel Xeon).", "Our DFT code, r²SCAN single point with band energies (6 atoms, 5×5×5 k-mesh, bands at 4 k-points): 5 s on 4 vCPUs (Intel Xeon).", "Our DFT code, r²SCAN DFPT Γ-point phonons, permittivity and Born charges with their ground state (6 atoms, 96 k-points, further k-points of its own for the field's response): 21 s on 16 vCPUs (Intel Xeon).", "pydefect, finite-size charge corrections, 10 runs: 2 to 3 s each on 4 vCPUs, summing to 22 s.", "Its runs, timed or not, include those on the perfect crystal, and the semilocal search for the defect's structures."]}}